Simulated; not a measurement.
{"formula": "Fe2Rh3Al", "space_group": "Cmmm", "property": "Bader charges", "method": {"name": "r²SCAN, with Bader's analysis of the density", "program": "our DFT code", "known_error": "In our tests on over 100 crystals, our DFT code's and VASP's mean charges of an element differed by 0.01 e in the median, and by about 0.3 e at most, in perchlorates, where our DFT code's match a calculation with all the electrons."}, "notes": ["Sites are numbered by element in the order of the structure's list, and are given only where an element's atoms differ by 0.05 e or more.", "A Bader charge is not an oxidation state: in a salt it's usually smaller, and in an alloy it also counts how the atoms share the space.", "Our own script averages the atoms' charges, and gives any maximum of the density on a bond between two like atoms of a non-metal or metalloid to those atoms.", "Electrons between the atoms, as in an electride, count as an atom's unless the density has a maximum there.", "The remaining notes are on the crystal's structure and ground state.", "r²SCAN puts the magnetic metals Cr, Fe and Co too low in energy beside many of their compounds, so one that has been made can seem unstable, most of all where that element is among its competing phases.", "r²SCAN can give a metal moments that are too large, or that the real one lacks, and can choose the wrong order."], "caution": "The crystal's structure or ground state is in some doubt; see the notes after the results.", "values": {"mean_charges_e": {"Fe": 0.68, "Rh": -1.13, "Al": 2.02}, "charges_of_unlike_sites_e": {"Rh1": -1.33, "Rh2": -1.03}, "mean_basin_volumes_Å3": {"Fe": 10.2, "Rh": 18.1, "Al": 5.3}}, "structure": {"cell": {"a": 4.227, "b": 12.749, "c": 2.968}, "sites": [["Fe", "4i", 0, 0.3324, 0], ["Rh", "2c", 0.5, 0, 0.5], ["Rh", "4j", 0, 0.165, 0.5], ["Al", "2a", 0, 0, 0]], "relaxed_in": "r²SCAN", "starting_structure": "a calculated one from the Alexandria database"}, "ground_state": {"method": "r²SCAN", "program": "our DFT code", "energy_above_hull_meV_per_atom": 19, "magnetic_order": "ferromagnetic"}, "notes_on_the_results": {"notes": ["The remaining notes are on the crystal's structure and ground state.", "The ground state leaves out spin–orbit coupling, which is strong on Rh, and can change or remove the moments, and with them the order and any gap."]}, "run_times": {"this_property": ["Our DFT code, r²SCAN single point with Bader charges (6 atoms, 1,080 k-points, spin-polarised): 82 s on 4 vCPUs (AMD EPYC)."]}}